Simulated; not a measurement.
{"formula": "IrIn3", "space_group": "P4_2/mnm", "property": "core-level shift in X-ray photoemission", "of": {"line": "Ir 4f", "reference": "iridium, in space group 225"}, "method": {"name": "r²SCAN without spin–orbit coupling, with a core electron lifted to the Fermi level on one atom in a supercell of 32 atoms, and the valence electrons relaxed (ΔSCF). Our own script subtracts the reference crystal's result", "program": "VASP 6.6.1", "known_error": "In our tests on 43 lines of metals it missed the measured shifts by 0.3 eV on average, and Pd's and Pt's in intermetallics were about 0.6 too high."}, "notes": ["A positive shift is a higher binding energy than the reference's. The initial-state part is from the level's depth in the ground state, and the screening part is positive where the hole is screened less well than in the reference. Satellites, vibrations and surfaces are left out.", "The level's depth is from the crystal's own cell, and the screening part from two runs of the supercell with the same settings, with the hole and without. There the hole's atom is a species of its own, and the others may have softer PAW files.", "The reference was calculated at its measured structure."], "structure": {"cell": {"a": 7.039, "c": 7.262}, "sites": [["Ir", "4f", 0.158, 0.158, 0], ["In", "4c", 0, 0.5, 0], ["In", "8j", 0.3501, 0.3501, 0.2572]], "relaxed_in": "r²SCAN", "starting_structure": "a calculated one from the Materials Project"}, "values": {"binding_energy_from_the_fermi_level_eV": 60.4, "binding_energy_shift_eV": -0.4, "initial_state_part_eV": -0.72, "screening_part_eV": 0.32, "counted_from": "the Fermi level", "reference_counted_from": "the Fermi level"}, "ground_state": {"method": "r²SCAN", "program": "our DFT code", "energy_above_hull_meV_per_atom": 0, "magnetic_order": "none"}, "run_times": {"this_property": ["VASP, r²SCAN ground state with its core levels, 2 runs: 13 s (1 atom, 24×24×24 k-mesh) and 8.7 min (16 atoms, 250 k-points) on 16 vCPUs.", "VASP, r²SCAN ΔSCF core-level binding energy from a ground state and a core-hole run, 2 runs: 4.0 min (27 atoms, 4×4×4 k-mesh) and 7.4 min (32 atoms, 75 k-points) on 16 vCPUs.", "Together these used 5.4 vCPU-hours.", "Its runs, timed or not, include those on its reference."]}}